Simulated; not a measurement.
{"formula": "Tl4CeU3S12", "space_group": "Im-3m", "property": "altermagnetism and spin splitting", "method": {"name": "r²SCAN+rVV10", "program": "dft", "known_error": "Its classing of a given order agreed with a second analysis for all 137 antiferromagnets in our tests, so it is as sure as the calculated order and structure."}, "notes": ["These values belong to the calculated collinear order, which may well not be the real one, and another order would have others.", "In the calculated order, spins are opposed in all of the U–U pairs at 5.18 Å and in none at 7.32 Å. The real crystal's pattern can be another.", "The values leave out spin–orbit coupling.", "The remaining notes are on the crystal's structure and ground state.", "r²SCAN leaves the 4f electron of trivalent Ce at the Fermi level, which can make an insulator a metal. A partly filled 4f shell has several states in r²SCAN, and a calculation can end in one that is up to 0.1 eV per atom above the lowest.", "A partly filled 5f shell has several states in r²SCAN, and a calculation can end in one that is up to 0.1 eV per atom above the lowest, with another gap and another ranking of the magnetic orders.", "The moments on uranium are the spins alone, without the orbital moment, which opposes the spin and is usually as large or larger. The real moments on uranium, and their order, may be quite different, or they may vanish.", "r²SCAN puts the filled 5f levels of uranium too high and the empty ones too low, so the real gap may be much wider than r²SCAN's.", "The ground state's band edges weren't searched for again with spin–orbit coupling, so its gap with that may be too wide. The ground state's two gaps alone don't show whether spin–orbit coupling has inverted the bands.", "With spin–orbit coupling a gap in r²SCAN+rVV10 is usually too narrow, unless the bands are inverted, so it needn't be nearer the real one than the gap without.", "r²SCAN+rVV10 can choose the wrong magnetic order, or give one to a crystal that really has none."], "caution": "The crystal's structure or ground state is in some doubt; see the notes after the results.", "structure": {"cell": {"a": 10.358}, "sites": [["Tl", "8c", 0.25, 0.25, 0.25], ["Ce", "2a", 0, 0, 0], ["U", "6b", 0, 0.5, 0.5], ["S", "12d", 0.25, 0, 0.5], ["S", "12e", 0.2568, 0, 0]], "relaxed_in": "r²SCAN+rVV10", "starting_structure": "a calculated one from the Alexandria database"}, "values": {"is_altermagnet": false, "largest_spin_moment_within_a_sphere_μB": 1.15, "best_other_order_less_best_altermagnet_meV_per_magnetic_atom": -1.4}, "ground_state": {"method": "r²SCAN+rVV10", "program": "dft", "energy_above_hull_meV_per_atom": 106, "magnetic_order": "antiferromagnetic"}, "notes_on_the_results": {"notes": ["It isn't an altermagnet, since a translation takes one spin's atoms to the other's, which makes the two spins' bands the same at every k-point. Of the orders that were searched, the best altermagnet lies 1.4 meV per magnetic atom higher. That compares the best order of each sort on the structure and k-points of the search's rougher runs, and so leaves out what each gains by relaxing.", "The remaining notes are on the crystal's structure and ground state.", "A distortion to a lower symmetry shifts atoms by up to 0.04 Å, which is averaged out in the structure that is given.", "Its Ce comes out tetravalent, with no moment, which is doubtful in a compound without N, O, F or Cl: in our tests Ce was trivalent in all 30 such compounds that had a gap and a measured structure, though most of their formulas ask for that. So the real crystal, if it exists, may have moments on Ce, and then a narrower gap or none, whatever the method's usual error."]}}